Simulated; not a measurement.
{"step": "NH3* + I* → NH2* + HI*", "face": "Mo(110)", "about": "Part of a network of reactions for the thermal atomic layer deposition of Mo on itself. The slab was cut from the crystal at rev-vdW-DF2's lattice (a = 3.149 Å), and is 6.7 Å thick, with its lowest 50% of atoms held. In rev-vdW-DF2's tests of this slab with Cl, CO and an adatom, a finer k-mesh than the energies' moved an energy of adsorption by up to 0.03 eV (1.5%), a wider cell (where the site was the same) by 0.02 eV (0.8%), and more held layers by 0.02 eV (0.9%), where the percentages are of those energies' mean size. ", "method": "Plane-wave PAW DFT in our DFT code. rev-vdW-DF2 made the structures and vibrations, from starts that learned potentials proposed, and r²SCAN+rVV10, optB88-vdW and RPBE are single points on those structures. optB88-vdW is close kin to rev-vdW-DF2, so their agreement shows little, and RPBE has no dispersion, so it binds large fragments too weakly. A star marks what is adsorbed. Each fragment is alone in its cell on a clean face, where a film that grows is crowded and rough. Energies are electronic, with no zero-point energy unless they say so. The slab is Mo64, with its lowest 32 atoms held, in a cell of 1.12 nm² by 22.5 Å, with a dipole correction. Its k-mesh is 2×2 shifted for structures and 3×3 for energies, which are extrapolated from a Gaussian smearing of 0.2 eV. Each energy had a search for lower electronic states. rev-vdW-DF2's also tested for a magnet, and the other methods have spin only where it found one. Reactants and products are each at their lowest found, and apart, from runs that aren't among those timed here.", "search": "The learned potential PET-MAD began 36 scans and 80 guesses with the bonds half made, and refined the lowest.", "known_errors": ["Against 9 binding energies of H, O and small molecules on Ru, Rh and Ir, derived from measurements, the mean absolute error was 0.33 eV (29% of the mean size) in rev-vdW-DF2, 0.49 (43%) in r²SCAN+rVV10, 0.33 (29%) in optB88-vdW and 0.29 (25%) in RPBE. In rev-vdW-DF2, all of them were too strong. RPBE's error is mostly that of NH₃ and two alkanes, which it binds too weakly or not at all. In rev-vdW-DF2, 7 differences between them of over 0.2 eV (0.61 on average) were 25% off, and 100% had the right sign. So rev-vdW-DF2 missed our pass mark (0.2 eV and 25%, with differences under 50% off and 85% right in sign). Trends between faces are barely tested. No measured case had a halogen, a precursor or a large ligand, or was on Mo or a compound.", "A random 162 steps were searched again on PET-MAD alone, about three times as hard and from another seed. In rev-vdW-DF2 its top was over 0.1 eV lower (about 14% of a typical barrier) in 24, and that much higher in 11. Only 10 of the lower ones were converged saddles that lead to the products, and those were at most 0.5 eV lower.", "As a test of the program alone, VASP made r²SCAN+rVV10 single points on the same structures for 1099 steps of smaller fragments without spin. Its barriers differed from our DFT code's by a mean 0.004 eV (0.6% of their mean size), and by at most 0.03."], "outcome": "Its barrier is unknown, which doesn't show that the step is slow. The search with the potential found no path from these reactants to these products.", "reaction_energy_eV": {"rev-vdW-DF2": 1.61, "r²SCAN+rVV10": 1.76, "optB88-vdW": 1.62, "RPBE": 1.72, "range": "0.15 eV, 9% of their mean size (0.15 eV without RPBE)", "signs": "agree"}, "run_times": ["a search for a fragment's poses with the learned potential PET-MAD (68 atoms): 48 s on 16 vCPUs (AMD EPYC).", "a search for a step's saddles with the learned potential PET-MAD (69 atoms): 834 s on 16 vCPUs (AMD EPYC)."]}